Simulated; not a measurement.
{"formula": "HfNiRhSn", "space_group": "F-43m", "property": "Mössbauer parameters", "of": {"nucleus": "119Sn"}, "method": {"name": "r²SCAN", "program": "dft", "known_error": "In our tests its isomer shifts missed 27 measured ones by 0.12 mm/s on average, and its splittings were typically a quarter off, and too large for tin(II)."}, "notes": ["The parameters are for atoms at rest. Velocities are for the γ ray of 23.87 keV.", "The isomer shift is against CaSnO₃ or SnO₂, from the density at the nucleus by a straight line that is fitted to the measured shifts of 27 sites. How well it ranks similar crystals hasn't been tested.", "The values leave out spin–orbit coupling."], "structure": {"cell": {"a": 6.36}, "sites": [["Hf", "4a", 0, 0, 0], ["Ni", "4c", 0.25, 0.25, 0.25], ["Rh", "4d", 0.75, 0.75, 0.75], ["Sn", "4b", 0.5, 0.5, 0.5]], "relaxed_in": "r²SCAN", "starting_structure": "a calculated one from the Open Quantum Materials Database"}, "values": {"sites": {"Sn": {"isomer_shift_mm_per_s": 1.22, "quadrupole_splitting_mm_per_s": 0}}}, "ground_state": {"method": "r²SCAN", "program": "dft", "energy_above_hull_meV_per_atom": 90, "magnetic_order": "none"}, "notes_on_the_results": {"notes": ["By Löwdin's projections, Sn's valence shell holds 1.27 s and 3.11 p electrons. These counts move charge from anions to cations, so they compare only between sites with like neighbours, and to about 0.03 electron. In a few test crystals an s electron was worth about +3.6 mm/s of shift, and a p electron −0.4."]}, "run_times": {"this_property": ["r²SCAN single point with electric field gradients, 2 runs (4 atoms): 24 s (18×18×18 k-mesh) and 44 s (25×25×25 k-mesh) on 4 vCPUs (AMD EPYC).", "r²SCAN single point (4 atoms, 15×15×15 k-mesh): 18 s on 4 vCPUs (AMD EPYC).", "Together these used 5.7 vCPU-minutes."]}}